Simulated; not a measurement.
{"formula": "KAuThSe3", "space_group": "Cmcm", "property": "orbital make-up of the electronic states", "method": {"name": "r²SCAN+rVV10, with Löwdin's projections of the states", "program": "our DFT code", "known_error": "In our tests on 61 crystals, our DFT code and VASP agreed within 0.05 eV on a centre and 1 point on a share nine times in ten, but another choice of orbitals often changes a share by 10 to 60% of itself, and typically moves a centre by 0.1 eV, or by 0.3 for an early metal's d and 0.7 for a metal's p."}, "notes": ["Our DFT code projects the states on free atoms' orbitals, made orthogonal by Löwdin's method, and our own script averages over energy, so counts and shares are approximate.", "A shell's centre is the mean energy of the middle 80% of its filled states, over all its element's atoms, and its marks are the means around their 10% and 90% points. Its count includes its share of the bonds, so a formally empty shell has one too.", "Energies are from the valence-band top, and states are counted down to −12 eV, or −17 for K 3p, Th 6d and Se 4p. A shell may have gaps between its marks, so its centre is a mean and needn't be a level. Weight in a distant band can pull a mark far out, and the centre too.", "The shares of the highest filled and the lowest empty state are means over any states that are degenerate with them. Those within 0.3 eV can differ, since a flatter band nearby can outweigh that state.", "In reality the 5f states of Th are much changed by spin–orbit coupling and by correlation, which are left out, so their figures are only a rough guide.", "The rest of the states lies in shells that aren't named, such as most elements' outer s, or in no orbital, as between the atoms. At the lowest empty state it is so large that the named shells are a poor description. Most metals' empty p shells aren't projected on, so their neighbours' counts and shares take in part of that weight.", "The d shell of Th is wide enough to take in part of the neighbours' states, so its weight in the filled states can be too high.", "The f shell of Th is empty in the free atom, so its count is mixed in from other states, and its weight in the filled states depends much on the projection.", "r²SCAN puts the empty f levels of Th too low, so their share of the lowest empty states can be too high.", "The remaining notes are on the crystal's structure and ground state.", "The gap in r²SCAN+rVV10 is typically 20 to 30% too narrow, by our tests."], "structure": {"cell": {"a": 4.243, "b": 14.418, "c": 10.884}, "sites": [["K", "4c", 0, 0.2488, 0.25], ["Au", "4c", 0, 0.5382, 0.25], ["Th", "4a", 0, 0, 0], ["Se", "4c", 0, 0.9236, 0.25], ["Se", "8f", 0, 0.3643, 0.5506]], "relaxed_in": "r²SCAN+rVV10", "starting_structure": "a calculated one from the Open Quantum Materials Database"}, "values": {"filled_shells": {"K 3p": {"electrons_per_atom": 6.0, "centre_eV": -13.61, "lower_mark_eV": -13.7, "upper_mark_eV": -13.4}, "Au 5d": {"electrons_per_atom": 9.6, "centre_eV": -3.64, "lower_mark_eV": -4.6, "upper_mark_eV": -1.1}, "Th 6d": {"electrons_per_atom": 2.4, "centre_eV": null, "lower_mark_eV": null, "upper_mark_eV": -1.2}, "Th 5f": {"electrons_per_atom": 0.7, "centre_eV": -1.28, "lower_mark_eV": -3.7, "upper_mark_eV": -0.4}, "Se 4p": {"electrons_per_atom": 4.6, "centre_eV": -2.28, "lower_mark_eV": -4.5, "upper_mark_eV": -0.6}}, "shares_within_0.3_eV_of_the_valence_band_top_percent": {"Se 4p": 62, "Au 5d": 24, "Th 5f": 9, "Th 6d": 2, "the rest": 2}, "shares_within_0.3_eV_of_the_conduction_band_bottom_percent": {"Th 6d": 62, "Se 4p": 12, "Th 5f": 5, "Au 5d": 2, "the rest": 19}, "shares_of_the_highest_filled_state_percent": {"Se 4p": 64, "Au 5d": 23, "Th 5f": 11, "the rest": 2}, "shares_of_the_lowest_empty_state_percent": {"Se 4p": 21, "Th 6d": 14, "the rest": 65}}, "ground_state": {"method": "r²SCAN+rVV10", "program": "our DFT code", "energy_above_hull_meV_per_atom": 7, "magnetic_order": "none"}, "notes_on_the_results": {"notes": ["Part of Th 6d lies far down, among the s bands, which pull its lower mark down to −11.3 eV, and can pull its centre too, which comes out at −3.50 eV, so neither is given as a value.", "The highest energy at which K 3p holds most of the states is −13.51 eV, and the next band begins 0.30 eV above that.", "These states are calculated without spin–orbit coupling, which would split Au 5d, Se 4p, Th 5f and Th 6d."]}, "run_times": {"this_property": ["Our DFT code, r²SCAN+rVV10 single point with density of states (12 atoms, 108 k-points, 980-point k-mesh for the density of states): 72 s on 16 vCPUs (Intel Xeon)."]}}